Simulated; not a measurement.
{"formula": "C2H20CuLi2N6O22P6", "space_group": "P-1", "property": "relaxed structure and formation energy", "method": {"name": "r²SCAN+rVV10", "program": "dft", "known_error": "On molecular and organic crystals with hydrogen in our tests, none with a Hubbard U, it put 14 formation energies 0.1 eV per atom below their measured enthalpies, and made volumes 5% too small, on average. Its competing phases and elements may have used one too. Put on one zero, their energies agreed within 0.13 meV per atom in nine of ten, but about one magnetic run in fifty ended in another state."}, "notes": ["The hull is built from a list of measured and predicted phases of these elements, in the same method. Most of those were relaxed by a learned potential and then loosely by DFT, which in a few left the potential's cell as it was.", "In our tests the cohesive energies of 22 transition metals missed by 0.4 eV per atom on average, and a compound carries its elements' errors in proportion.", "The formation energy leaves out zero-point energy, which matters with so much hydrogen, and in our tests those of compounds rich in N–H bonds lay 0.06 to 0.19 eV per atom below their measured enthalpies.", "The groups are judged by their atoms' distances, and leave out bonds to metals.", "A label such as P1 counts that element's sites, in the structure's order.", "Our list of phases has no other structure of this formula, so none was compared.", "r²SCAN binds monovalent Cu in oxides too weakly against divalent Cu and the metal, by about 0.1 eV for each Cu atom in our test against measurement. So it makes Cu₂O unstable against CuO and Cu, though the real one is stable.", "Without a U, the gap in r²SCAN+rVV10 of a compound with moments on an open d shell can be several times too narrow.", "r²SCAN+rVV10 can choose the wrong magnetic order, or give one to a crystal that really has none."], "caution": "Some of these results are doubtful; see the notes after them.", "structure": {"cell": {"a": 7.379, "b": 9.23, "c": 9.345, "alpha": 85.72, "beta": 71.87, "gamma": 71.29}, "sites": [["Li", "2i", 0.3213, 0.4436, 0.353], ["Cu", "1a", 0, 0, 0], ["C", "2i", 0.2558, 1.0033, 0.4558], ["P", "2i", 0.0721, 0.4868, 0.7115], ["P", "2i", 0.1757, 0.7066, 0.158], ["P", "2i", 0.2322, 0.6771, 0.8444], ["O", "2i", 0.0265, 0.338, 0.7973], ["O", "2i", 0.0461, 0.8128, 0.8799], ["O", "2i", 0.1171, 0.8771, 0.1453], ["O", "2i", 0.1228, 0.3906, 0.2776], ["O", "2i", 0.1751, 0.5282, 0.8237], ["O", "2i", 0.222, 0.4343, 0.5629], ["O", "2i", 0.2965, 0.6263, 0.9948], ["O", "2i", 0.3004, 0.6392, 0.2586], ["O", "2i", 0.3212, 0.0126, 0.8621], ["O", "2i", 0.3855, 0.2295, 0.0088], ["O", "2i", 0.4118, 0.6858, 0.7208], ["N", "2i", 0.2036, 0.0659, 0.3357], ["N", "2i", 0.2636, 0.0916, 0.5586], ["N", "2i", 0.3018, 0.8529, 0.4725], ["H", "2i", 0.1535, 0.1813, 0.3286], ["H", "2i", 0.1768, 0.0024, 0.2651], ["H", "2i", 0.2412, 0.2049, 0.5427], ["H", "2i", 0.2964, 0.0482, 0.6542], ["H", "2i", 0.3004, 0.7838, 0.3935], ["H", "2i", 0.2792, 0.287, 0.0954], ["H", "2i", 0.3317, 0.098, 0.9126], ["H", "2i", 0.3495, 0.803, 0.5606], ["H", "2i", 0.4229, 0.9242, 0.8835], ["H", "2i", 0.4219, 0.3065, 0.9404]], "relaxed_in": "r²SCAN+rVV10", "before_relaxation": {"source": "a measured one from the Crystallography Open Database", "space_group": "P-1", "cell": {"a": 7.503, "b": 9.211, "c": 9.455, "alpha": 84.72, "beta": 70.44, "gamma": 71.83}, "sites": [["Li", "2i", 0.3276, 0.4414, 0.3498], ["Cu", "1a", 0, 0, 0], ["C", "2i", 0.2567, 0.993, 0.4485], ["P", "2i", 0.0712, 0.4965, 0.7023], ["P", "2i", 0.1728, 0.7008, 0.156], ["P", "2i", 0.2235, 0.6793, 0.844], ["O", "2i", 0.0261, 0.3446, 0.7821], ["O", "2i", 0.0479, 0.8182, 0.8786], ["O", "2i", 0.1145, 0.8704, 0.1416], ["O", "2i", 0.1185, 0.3848, 0.2905], ["O", "2i", 0.1577, 0.5383, 0.8207], ["O", "2i", 0.228, 0.4497, 0.5591], ["O", "2i", 0.2773, 0.6221, 0.994], ["O", "2i", 0.305, 0.6347, 0.246], ["O", "2i", 0.3211, 0.0157, 0.8572], ["O", "2i", 0.3863, 0.2346, 0.0018], ["O", "2i", 0.4049, 0.6868, 0.7239], ["N", "2i", 0.1965, 0.0551, 0.335], ["N", "2i", 0.2622, 0.0812, 0.5487], ["N", "2i", 0.3135, 0.8431, 0.4617], ["H", "2i", 0.142, 0.139, 0.34], ["H", "2i", 0.181, 0.001, 0.275], ["H", "2i", 0.235, 0.155, 0.548], ["H", "2i", 0.291, 0.043, 0.627], ["H", "2i", 0.305, 0.798, 0.401], ["H", "2i", 0.311, 0.266, 0.073], ["H", "2i", 0.339, 0.081, 0.886], ["H", "2i", 0.347, 0.808, 0.53], ["H", "2i", 0.382, 0.945, 0.868], ["H", "2i", 0.415, 0.295, 0.942]]}}, "values": {"formation_energy_eV_per_atom": -1.392, "energy_above_hull_meV_per_atom": 39, "cohesive_energy_eV_per_atom": 4.48, "band_gap_eV": 1.31, "gap_is_direct": true, "least_direct_gap_eV": 1.31, "density_g_per_cm3": 2.16, "volume_Å3_per_atom": 9.71, "magnetic_order": "ferromagnetic", "kind_of_order_is_decided_in_this_method": false, "net_moment_μB_per_formula_unit": 1.0, "covalent_groups_of_non_metals_per_formula_unit": {"CH6N3": 2, "P6O18": 1, "H2O": 4}, "dimensions_of_bonding": 3, "is_polar": false, "nearest_neighbours_Å": {"O–H": 0.97, "N–H": 1.01, "C–N": 1.33, "P–O": 1.48, "Li–O": 1.87, "Cu–O": 1.94}, "neighbours": {"Li": "4 O at 1.87 to 2.01 Å [LiO₄ tetrahedron, angles 97 to 120°]", "Cu": "6 O (2 at 1.94, 2 at 2.01 and 2 at 2.35 Å) [CuO₆ octahedron, uneven bonds]", "C": "3 N at 1.33 Å", "P1, P2 and P3": "4 O at 1.48 to 1.61 Å", "O1, O5 and O7": "2 P at 1.60 to 1.61 Å (125 to 132° apart)", "O2 and O3": "1 P at 1.50 Å and 1 Cu at 1.94 to 2.01 Å (P–O–Cu 125 to 128°)", "O4, O6, O8 and O11": "1 P at 1.48 to 1.50 Å and 1 Li at 1.87 to 2.01 Å", "O9": "2 H at 0.97 and 0.98 Å (104° apart) and 1 Cu at 2.35 Å", "O10": "2 H at 0.97 and 0.98 Å (105° apart)", "N1, N2 and N3": "2 H at 1.01 to 1.02 Å (117 to 118° apart) and 1 C at 1.33 Å", "H1, H2, H5 and H8": "1 N at 1.01 to 1.02 Å, facing 1 O at 1.87 to 1.91 Å (N–H···O 166 to 176°)", "H3 and H4": "1 N at 1.01 to 1.02 Å, facing 1 O at 2.00 to 2.10 Å (N–H···O 164 to 166°)", "H6 and H7": "1 O at 0.98 Å, facing 1 O at 1.77 to 1.86 Å (O–H···O 167 to 171°)", "H9": "1 O at 0.97 Å, facing 1 O at 2.10 Å (O–H···O 163°)", "H10": "1 O at 0.97 Å, facing 1 O at 2.46 Å (O–H···O 144°)"}, "lowest_mixture_of_other_formulas": [{"formula": "NH4H2PO4", "space_group": "Fdd2", "share_of_atoms": 0.666, "formation_energy_eV_per_atom": -1.296, "structure_is_from": "the Materials Project"}, {"formula": "LiPO3", "space_group": "C2/c", "share_of_atoms": 0.17, "formation_energy_eV_per_atom": -2.496, "structure_is_from": "our own calculations"}, {"formula": "Cu2P2O7", "space_group": "C2/c", "share_of_atoms": 0.068, "formation_energy_eV_per_atom": -1.849, "structure_is_from": "the Materials Project"}, {"formula": "N2", "space_group": "P4_2/mnm", "share_of_atoms": 0.04, "formation_energy_eV_per_atom": -0.047, "structure_is_from": "the Materials Project"}, {"formula": "C", "share_of_atoms": 0.028}, {"formula": "C3H3O3N3", "space_group": "C2/c", "share_of_atoms": 0.025, "formation_energy_eV_per_atom": -0.711, "structure_is_from": "the Materials Project"}, {"formula": "Cu", "share_of_atoms": 0.005}], "energy_above_that_mixture_meV_per_atom": 39}, "measured": ["The calculation began from the structure of COD 1007224 (Averbuch-Pouchot and Durif, European Journal of Solid State Inorganic Chemistry 30, 943, 1993)."], "notes_on_the_results": {"notes": ["DFT reaches this structure both by itself and after a learned potential has taken the relaxation's first steps. No distortion of lower symmetry was looked for, except any that an order of spins or orbitals brings, so the crystal may be unstable against one.", "Through its 4 O, Li shares corners with 4 P. Through its 6 O, Cu shares corners with 4 P. Through its 3 N, C shares no corner. Through its 4 O, P1 shares corners with 2 Li and 2 P (P–O–P 129 to 132°). Through their 4 O, P2 and P3 each share corners with 1 Li, 1 Cu and 2 P (P–O–P 125 to 132°).", "The formation energy is relative to bcc Li, fcc Cu, graphite, black P (measured enthalpies usually start from red P or else from white P, which lies higher), O₂ molecules, N₂ molecules and H₂ molecules.", "The relaxed crystal is itself among the listed phases, one from the Materials Project, and the Materials Project or the COD lists a sample in its space group.", "The magnetic order is undecided, since the lowest states are too close to rank with confidence. The spins lie 7.4 Å or more apart and hardly couple, so they would be paramagnetic at all but the lowest temperatures.", "The band gap is direct, at the zone-boundary point k = (0, 0.5, −0.5). Both edges of the gap belong to the minority spin. Here k is in the reciprocal axes of the conventional cell."]}, "run_times": {"relaxation_and_ground_state": ["The learned potential PET-MAD, first guess at the structure, which DFT may not use (59 atoms): 23 s on 4 vCPUs (Intel Xeon).", "r²SCAN+rVV10 single point, 17 runs: from 12 s (118 atoms, 9 k-points, spin-polarised, light settings) to 31 s (118 atoms, 12 k-points, spin-polarised, light settings) on 16 vCPUs, summing to 5.0 min.", "r²SCAN+rVV10 relaxation, 6 runs (spin-polarised): from 45 s (59 atoms, 12 k-points, 13 steps) to 1.9 min (118 atoms, 40 k-points, 2 steps) on 16 vCPUs, summing to 7.6 min.", "r²SCAN+rVV10 single point with band energies, 2 runs (59 atoms, 80 k-points, spin-polarised): 95 s (bands at 45 k-points) and 1.8 min (bands at 107 k-points) on 16 vCPUs (AMD EPYC).", "Together these used 4.3 vCPU-hours."]}}